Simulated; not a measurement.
{"formula": "C14H14N4O3S", "space_group": "P2_1", "property": "refractive index and optical absorption", "method": {"name": "r²SCAN+rVV10 by independent particles, moved to HSE06's gap, without excitons, local fields, phonons or spin–orbit coupling", "program": "dft", "known_error": "In our tests on three crystals of molecules or rare-gas atoms the refractive index was 6 to 9% too high, partly because their relaxed cells are denser than the measured ones."}, "notes": ["Local fields, which are strong in a molecule or a molecular ion, would lower the index most along its bonds, and can halve the birefringence, though they hardly changed a carbonate's.", "The onsets rest on HSE06's gap, which is too narrow in such crystals, and leave out excitons, which lower a real edge and so take back much of that error, or reverse it. In our two tests, that gap lay 0.3 and 0.4 eV above the measured edge of absorption.", "The remaining notes are on the crystal's structure and ground state.", "In a crystal of molecules, the gap in r²SCAN+rVV10 was typically 35 to 45% narrower than by G₀W₀ in our tests."], "values": {"refractive_index_at_long_wavelengths": 1.79, "electronic_permittivity": 3.22, "refractive_index_at_589_nm": 1.84, "refractive_index_at_589_nm_by_polarisation": {"at 32° from c": 1.6, "at 39° from a": 1.93, "along b": 1.97}, "birefringence_at_long_wavelengths": 0.335, "birefringence_at_589_nm": 0.374, "abbe_number": 22, "onset_of_direct_absorption_at_1_per_μm_eV": 3.89, "onset_above_band_gap_eV": 0.15, "onset_of_direct_absorption_at_10_per_μm_eV": 4.18, "direct_absorption_at_589_nm_per_μm": 0, "efficiency_of_an_ideal_solar_cell_0.5_μm_thick_by_direct_absorption_percent": 0.2}, "structure": {"cell": {"a": 5.404, "b": 17.906, "c": 6.987, "beta": 97.02}, "sites": [["C", "2a", 0.0328, 0, 0.0284], ["C", "2a", 0.0809, 0.2505, 0.609], ["C", "2a", 0.1082, 0.406, 0.599], ["C", "2a", 0.1051, 0.6807, 0.9316], ["C", "2a", 0.1047, 0.8694, 0.4877], ["C", "2a", 0.1181, 0.7916, 0.4788], ["C", "2a", 0.1476, 0.5534, 0.0948], ["C", "2a", 0.1465, 0.7555, 0.9594], ["C", "2a", 0.2405, 0.2419, 0.1751], ["C", "2a", 0.2656, 0.6141, 0.9769], ["C", "2a", 0.2952, 0.2873, 0.6904], ["C", "2a", 0.3073, 0.3648, 0.6893], ["C", "2a", 0.3158, 0.9089, 0.6001], ["C", "2a", 0.4696, 0.5309, 0.3674], ["H", "2a", 0.0703, 0.1901, 0.6113], ["H", "2a", 0.0875, 0.3488, 0.1006], ["H", "2a", 0.0401, 0.5812, 0.1981], ["H", "2a", 0.1212, 0.4664, 0.5932], ["H", "2a", 0.211, 0.1219, 0.189], ["H", "2a", 0.2697, 0.9984, 0.4121], ["H", "2a", 0.2854, 0.7635, 0.5423], ["H", "2a", 0.3174, 0.5891, 0.8442], ["H", "2a", 0.3076, 0.7868, 0.0183], ["H", "2a", 0.4272, 0.2551, 0.2369], ["H", "2a", 0.3621, 0.455, 0.1631], ["H", "2a", 0.4533, 0.2542, 0.7515], ["H", "2a", 0.4367, 0.6329, 0.0624], ["H", "2a", 0.4729, 0.3934, 0.7567], ["O", "2a", 0.0315, 0.9331, 0.9807], ["O", "2a", 0.1723, 0.0286, 0.1675], ["O", "2a", 0.4476, 0.8774, 0.7323], ["N", "2a", 0.0699, 0.2917, 0.1077], ["N", "2a", 0.1378, 0.1745, 0.1526], ["N", "2a", 0.3399, 0.5091, 0.2031], ["N", "2a", 0.3534, 0.9816, 0.5457], ["S", "2a", 0.4304, 0.614, 0.4715]], "relaxed_in": "r²SCAN+rVV10", "starting_structure": "a measured one from the Crystallography Open Database"}, "ground_state": {"method": "r²SCAN+rVV10", "program": "dft", "energy_above_hull_meV_per_atom": 180, "magnetic_order": "none"}, "notes_on_the_results": {"notes": ["Every transition is moved up by 0.90 eV, which makes the least direct gap 3.74 eV, as in HSE06. That is also its band gap.", "The transition across r²SCAN+rVV10's least direct gap, at Γ, is weak: its Kane energy 2|p|²/m is 0.03 eV, as a mean over polarisations. That is summed over the 2 transitions within about 0.03 eV of the lowest. The first transition at that point whose mean Kane energy is 1 eV or more lies 2.26 eV higher.", "Some polarisation reaches 1 per μm at 3.80 eV, and at 4.20 eV all of them do, a spread of 0.40 eV. The first polarisation lies along b and the last at 9° from a, 90° apart. In between, the strongest absorption falls back to 0.45 per μm, at 4.05 eV.", "Up to 11 eV, the mean ε₂, smoothed by 0.1 eV, has 7 peaks, of which the lowest in energy and the most prominent are 1.5 at 4.3 eV, 2.6 at 6.1 eV, 2.6 at 6.9 eV and 1.9 at 9.0 eV.", "The remaining notes are on the crystal's structure and ground state.", "Its volume ends 6% smaller than in the measured structure from which it began. The calculation leaves out thermal and zero-point expansion."]}, "run_times": {"this_property": ["HSE06 single point with band energies (72 atoms, 18 k-points, bands at 6 k-points): 1.7 min on 32 vCPUs (Intel Xeon).", "r²SCAN+rVV10 single point with independent-particle optics (72 atoms, 24 k-points, 12-point k-mesh for the optics, 281 bands, k·p interpolation between the k-points): 94 s on 16 vCPUs (Intel Xeon).", "r²SCAN+rVV10 single point with independent-particle optics (72 atoms, 24 k-points, 1 k-point for the optics, 99 empty bands): 1.7 min on 16 vCPUs (Intel Xeon).", "Together these used 1.8 vCPU-hours."]}}